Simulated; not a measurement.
{"material": "amorphous SiO₂/largely crystalline HfO₂ with an oxide layer of 50% Lu and 50% Mo", "family": "dipole layers between amorphous silica and largely crystalline hafnia", "design": {"dopant": "Lu", "codopant": "Mo", "share": 50}, "added_cations_1e14_per_cm2": {"Lu": 3.63, "Mo": 3.63}, "method": "Learned potentials made this structure. NEP89 quenched the two films, and PET-MAD relaxed them, and then, with every mass set to 25 u, melted the middle of the stack at 5000 K, held it at 3200 K for 4.5 ps, cooled it to 1400 K in 9 ps and then to 100 K, and relaxed it. r²SCAN at 500 eV (PAW, Γ point, dipole correction) then relaxed it for up to 12 steps, towards 0.12 eV/Å. Atoms tagged 0 stayed where the potentials put them, and those tagged 2 moved as one body. The undoped stacks' and crystalline oxides' values were calculated beforehand in the DFT code, with the same PAW files. A threshold shift is the vacuum step of a blank, which is the same stack with a layer of HfO₂, less this stack's.", "check_against_measurements": "This method missed its check: for six elements, differences between mean shifts were 0.32 V off, where 0.25 was allowed and predicting no change gives 0.44. That supports a large change's direction, and not its size. The other quantities are unchecked. No measured shift was compared for Lu. No measured shift was compared for Mo.", "limits": "There is no silicon channel, gate metal or fixed charge, and the layer was put at the interface by hand. The potentials have no explicit long-range electrostatics. PET-MAD's energies favour large dipoles more than r²SCAN's do, so it probably exaggerates differences between layers. The slab's free faces can set its gap. The melt's height is fixed by an assumed volume for each oxide, which the added thickness mostly repeats.", "note": "This is one small glass. Its step scatters from glass to glass by 0.6 to 1.2 V, depending on the layer, so only the mean of many is a prediction. A state's shares are as the DFT code divides it among the atoms, and another division would give other shares.", "zero_of_the_shifts": "The blank only adds HfO₂ to HfO₂, which should shift nothing, yet its vacuum step lies 0.26 ± 0.05 V from that of the stack with no layer, for an unknown cause. So the zero of these shifts is unsure by about that much, and those from the blank were mostly more negative than the measured ones. This layer's mean shift is negative from the blank and positive from the stack with no layer, so the calculation doesn't show which way it moves a threshold.", "threshold_shift_of_all_cells_V": {"mean": -0.122, "standard_error": 0.081, "cells": 127, "mean_from_the_stack_with_no_layer": 0.147}, "r2SCAN": {"vacuum_step_hafnia_less_silica_eV": -1.183, "slab_gap_eV": 3.33, "highest_filled_state_shares": {"O": 0.95, "Si": 0.0, "Hf": 0.05, "Lu": 0.0, "Mo": 0.0}, "lowest_empty_state_shares": {"O": 0.41, "Si": 0.01, "Hf": 0.03, "Lu": 0.01, "Mo": 0.54}, "threshold_shift_V": -0.377, "largest_force_left_eV_per_angstrom": 0.309, "dopants": {"Lu": {"effective_coordination_number": 4.96, "oxygen_bond_angstrom": 2.185, "share_of_its_oxygens_on_Si": 0.67, "share_of_its_oxygens_on_Hf": 0.0}, "Mo": {"effective_coordination_number": 3.96, "oxygen_bond_angstrom": 1.771, "share_of_its_oxygens_on_Si": 0.06, "share_of_its_oxygens_on_Hf": 0.5}}, "Si_O_Si_bridges": 43, "oxygens_on_one_Si": 10, "O_O_bonds": 0}, "structure_from_the_learned_potentials": {"cell_angstrom": [10.5, 10.5, 30.0], "elements": "O O Si O O O O Si Si O O Si O O O Si O O Si Si Si O O Si O O O Si O O Si Si O O O O O Si Si O O O Si Si O O Si O O Si O O O O O O O O O Si O Si Si O O O O Si Si O O Si O Hf O Hf O Hf Hf O O Hf Hf O O O O Hf O O O O O O O Hf O Hf O Hf O Hf O O Hf O O Hf O O O Hf O Hf O O O O O Hf O O O Hf O O O O Hf Hf O Hf Hf Hf O O O Hf O O O O O Hf Lu O Mo O O Mo O O Lu Mo O O O O O O O Lu O O Lu O Mo O O O", "tags": "01110100010100111001001000001100110001001010111011101010000110101111011111221112112122221122211211111212211122222222111112111212122112122221122211111111111111111111111111", "positions_angstrom": [[2.293, 9.936, 7.146], [7.904, 0.624, 9.764], [7.88, 6.292, 11.886], [2.83, 5.361, 10.679], [10.026, 10.475, 7.351], [7.164, 9.28, 12.021], [7.614, 9.796, 6.042], [3.198, 8.731, 6.551], [0.568, 2.601, 8.619], [0.389, 0.457, 15.077], [9.346, 1.275, 5.254], [4.175, 10.358, 11.399], [1.461, 1.271, 8.626], [9.196, 4.045, 5.385], [6.913, 3.671, 13.747], [7.0, 6.99, 9.329], [9.043, 7.419, 12.14], [6.15, 9.936, 8.198], [1.002, 10.329, 8.045], [8.261, 3.472, 12.895], [3.392, 6.002, 7.428], [3.493, 7.612, 7.704], [4.475, 0.424, 16.117], [0.441, 7.893, 5.751], [5.853, 1.203, 6.236], [0.282, 7.858, 7.393], [1.754, 5.787, 7.494], [6.083, 5.442, 6.693], [8.175, 8.081, 9.245], [5.446, 0.395, 10.603], [0.398, 6.431, 8.203], [9.341, 2.633, 6.175], [8.6, 5.09, 12.716], [3.645, 2.897, 10.451], [2.081, 8.043, 5.479], [0.166, 2.857, 7.077], [4.703, 9.292, 6.07], [3.001, 4.146, 9.648], [6.062, 10.117, 6.581], [10.09, 9.16, 5.17], [9.031, 6.134, 15.717], [6.029, 2.026, 8.697], [3.311, 2.557, 12.03], [9.2, 10.286, 5.946], [0.679, 9.445, 9.438], [1.506, 3.757, 9.176], [1.658, 9.27, 10.775], [9.614, 5.577, 7.607], [9.477, 0.821, 11.576], [5.588, 2.789, 13.875], [9.744, 2.536, 9.543], [6.267, 6.156, 8.136], [1.789, 2.744, 12.414], [4.55, 5.86, 6.226], [3.009, 10.049, 10.352], [10.116, 6.56, 5.239], [7.469, 5.895, 5.92], [5.995, 3.833, 6.697], [8.076, 2.392, 7.154], [6.34, 0.58, 9.314], [4.688, 9.037, 12.25], [9.087, 5.544, 6.031], [8.744, 1.811, 10.566], [3.85, 4.76, 8.397], [2.192, 7.785, 11.02], [1.004, 5.876, 12.454], [7.568, 5.84, 10.379], [1.578, 6.3, 11.049], [6.465, 2.39, 7.179], [7.881, 2.895, 11.396], [0.46, 6.396, 9.803], [5.984, 8.196, 11.671], [6.444, 4.618, 21.148], [8.228, 0.696, 20.641], [4.722, 0.494, 22.821], [8.214, 1.756, 24.4], [1.256, 9.893, 19.211], [1.226, 6.069, 20.706], [2.767, 3.444, 19.39], [6.46, 2.907, 24.828], [3.216, 8.53, 17.281], [6.336, 8.658, 19.343], [9.96, 4.342, 23.297], [1.109, 2.169, 19.192], [4.722, 5.744, 22.815], [9.967, 0.466, 24.774], [1.211, 0.5, 22.816], [4.716, 7.004, 24.397], [9.777, 4.168, 17.487], [8.176, 9.633, 19.273], [9.97, 8.157, 24.826], [8.218, 8.472, 23.013], [4.719, 8.471, 23.008], [6.451, 9.862, 21.171], [8.312, 2.131, 19.148], [4.715, 1.756, 24.4], [9.941, 1.857, 21.029], [4.71, 5.9, 20.629], [4.52, 6.147, 16.428], [6.614, 3.417, 19.383], [4.708, 9.91, 19.204], [1.212, 1.757, 24.398], [8.753, 6.924, 18.576], [1.211, 3.224, 23.007], [1.214, 7.007, 24.393], [2.962, 9.853, 21.161], [1.205, 4.687, 19.242], [9.981, 3.319, 19.553], [6.471, 0.466, 24.771], [4.714, 3.218, 23.005], [2.964, 5.714, 24.759], [9.967, 9.594, 23.3], [8.21, 5.75, 22.816], [2.963, 4.337, 23.294], [8.212, 3.223, 23.009], [1.206, 5.747, 22.813], [6.326, 1.884, 20.688], [2.959, 4.619, 21.14], [4.694, 4.317, 19.238], [10.084, 8.637, 19.338], [9.934, 7.218, 20.891], [2.964, 8.154, 24.825], [3.149, 1.877, 20.607], [4.727, 0.625, 20.79], [10.01, 4.628, 21.186], [6.465, 5.715, 24.773], [6.599, 7.128, 20.651], [6.464, 8.156, 24.83], [2.934, 8.549, 19.398], [6.47, 9.59, 23.302], [8.222, 0.499, 22.818], [1.209, 0.746, 20.675], [8.294, 6.052, 20.774], [6.463, 4.341, 23.299], [8.254, 4.622, 19.407], [9.962, 2.908, 24.826], [2.964, 0.465, 24.767], [8.216, 7.004, 24.401], [2.963, 2.906, 24.825], [2.994, 7.123, 20.925], [9.992, 9.87, 21.077], [1.217, 8.474, 23.003], [9.961, 5.716, 24.769], [2.968, 9.59, 23.3], [0.443, 1.311, 13.043], [5.036, 8.446, 14.938], [8.612, 5.487, 17.328], [5.761, 7.756, 10.143], [5.825, 2.028, 17.982], [4.584, 2.002, 16.733], [4.444, 3.337, 12.884], [6.464, 6.868, 12.516], [10.095, 6.423, 13.771], [4.72, 7.816, 16.585], [5.993, 1.252, 13.799], [0.328, 8.186, 14.694], [8.348, 9.645, 14.928], [3.096, 2.584, 17.482], [4.998, 3.136, 15.381], [9.489, 2.756, 13.562], [4.654, 7.298, 19.1], [9.076, 9.232, 10.844], [10.031, 9.166, 17.257], [3.606, 0.967, 12.394], [6.402, 9.808, 14.059], [7.025, 4.76, 17.273], [10.021, 9.502, 15.54], [6.339, 8.317, 17.339], [0.777, 9.746, 12.009], [1.235, 7.399, 19.117]]}, "structure_after_r2SCAN": {"cell_angstrom": [10.5, 10.5, 30.0], "elements": "O O Si O O O O Si Si O O Si O O O Si O O Si Si Si O O Si O O O Si O O Si Si O O O O O Si Si O O O Si Si O O Si O O Si O O O O O O O O O Si O Si Si O O O O Si Si O O Si O Hf O Hf O Hf Hf O O Hf Hf O O O O Hf O O O O O O O Hf O Hf O Hf O Hf O O Hf O O Hf O O O Hf O Hf O O O O O Hf O O O Hf O O O O Hf Hf O Hf Hf Hf O O O Hf O O O O O Hf Lu O Mo O O Mo O O Lu Mo O O O O O O O Lu O O Lu O Mo O O O", "tags": "01110100010100111001001000001100110001001010111011101010000110101111011111221112112122221122211211111212211122222222111112111212122112122221122211111111111111111111111111", "positions_angstrom": [[2.293, 9.936, 7.146], [7.914, 0.612, 9.751], [7.91, 6.23, 11.881], [2.856, 5.396, 10.647], [10.026, 10.475, 7.351], [7.222, 9.232, 12.096], [7.614, 9.796, 6.042], [3.198, 8.731, 6.551], [0.568, 2.601, 8.619], [0.552, 0.384, 15.095], [9.346, 1.275, 5.254], [4.224, 10.32, 11.436], [1.461, 1.271, 8.626], [9.196, 4.045, 5.385], [6.874, 3.614, 13.744], [7.003, 6.965, 9.355], [9.09, 7.342, 12.124], [6.15, 9.936, 8.198], [1.002, 10.329, 8.045], [8.236, 3.41, 12.913], [3.392, 6.002, 7.428], [3.493, 7.612, 7.704], [5.402, 0.079, 16.16], [0.441, 7.893, 5.751], [5.853, 1.203, 6.236], [0.282, 7.858, 7.393], [1.754, 5.787, 7.494], [6.083, 5.442, 6.693], [8.187, 8.049, 9.274], [5.485, 0.366, 10.625], [0.398, 6.431, 8.203], [9.341, 2.633, 6.175], [8.601, 5.022, 12.732], [3.678, 2.93, 10.507], [2.081, 8.043, 5.479], [0.166, 2.857, 7.077], [4.703, 9.292, 6.07], [3.018, 4.146, 9.662], [6.062, 10.117, 6.581], [10.09, 9.16, 5.17], [9.429, 5.824, 15.806], [6.029, 2.026, 8.697], [3.295, 2.533, 12.061], [9.2, 10.286, 5.946], [0.716, 9.445, 9.442], [1.527, 3.738, 9.19], [1.691, 9.276, 10.784], [9.614, 5.577, 7.607], [9.481, 0.792, 11.576], [5.585, 2.677, 13.883], [9.749, 2.526, 9.55], [6.267, 6.156, 8.136], [1.759, 2.711, 12.394], [4.55, 5.86, 6.226], [3.079, 9.985, 10.363], [10.116, 6.56, 5.239], [7.469, 5.895, 5.92], [5.995, 3.833, 6.697], [8.076, 2.392, 7.154], [6.346, 0.578, 9.318], [4.724, 9.01, 12.311], [9.087, 5.544, 6.031], [8.753, 1.784, 10.567], [3.85, 4.76, 8.397], [2.141, 7.774, 11.071], [1.026, 5.77, 12.428], [7.581, 5.79, 10.372], [1.576, 6.278, 11.04], [6.465, 2.39, 7.179], [7.882, 2.856, 11.403], [0.46, 6.375, 9.8], [6.023, 8.168, 11.744], [7.055, 4.387, 21.279], [8.818, 0.467, 20.772], [5.331, 0.272, 22.968], [8.823, 1.534, 24.547], [1.846, 9.663, 19.331], [1.817, 5.838, 20.837], [3.397, 3.172, 19.588], [7.069, 2.685, 24.976], [3.801, 8.275, 17.434], [6.92, 8.43, 19.451], [10.569, 4.119, 23.445], [1.721, 1.932, 19.35], [5.33, 5.522, 22.963], [10.576, 0.243, 24.922], [1.82, 0.277, 22.964], [5.325, 6.781, 24.544], [10.375, 3.956, 17.621], [8.754, 9.414, 19.409], [10.579, 7.934, 24.974], [8.826, 8.25, 23.161], [5.328, 8.248, 23.156], [7.04, 9.636, 21.317], [8.938, 1.915, 19.301], [5.324, 1.534, 24.547], [10.543, 1.628, 21.176], [5.313, 5.655, 20.774], [5.066, 5.863, 16.594], [7.247, 3.234, 19.447], [5.314, 9.701, 19.32], [1.821, 1.534, 24.546], [9.383, 6.702, 18.614], [1.82, 3.001, 23.155], [1.822, 6.785, 24.541], [3.56, 9.603, 21.295], [1.85, 4.441, 19.39], [10.605, 3.09, 19.707], [7.08, 0.243, 24.919], [5.323, 2.996, 23.152], [3.572, 5.492, 24.907], [10.576, 9.371, 23.448], [8.819, 5.527, 22.964], [3.572, 4.115, 23.442], [8.82, 3.0, 23.157], [1.815, 5.525, 22.961], [6.867, 1.639, 20.674], [3.577, 4.376, 21.298], [5.29, 4.07, 19.377], [10.676, 8.427, 19.419], [10.517, 6.998, 20.988], [3.573, 7.932, 24.973], [3.724, 1.641, 20.84], [5.314, 0.38, 20.937], [10.634, 4.404, 21.342], [7.074, 5.492, 24.92], [7.227, 6.905, 20.764], [7.073, 7.933, 24.978], [3.52, 8.304, 19.536], [7.079, 9.367, 23.45], [8.831, 0.276, 22.966], [1.803, 0.503, 20.82], [8.899, 5.829, 20.941], [7.072, 4.118, 23.447], [8.9, 4.413, 19.564], [10.571, 2.686, 24.974], [3.573, 0.242, 24.915], [8.825, 6.782, 24.548], [3.572, 2.683, 24.972], [3.579, 6.875, 21.064], [10.582, 9.641, 21.198], [1.825, 8.251, 23.15], [10.57, 5.493, 24.917], [3.576, 9.367, 23.448], [0.442, 1.27, 13.066], [5.463, 8.114, 15.016], [9.172, 5.236, 17.464], [5.796, 7.742, 10.203], [6.695, 1.948, 17.823], [5.278, 1.66, 16.846], [4.359, 3.283, 13.033], [6.51, 6.806, 12.525], [10.148, 6.316, 13.77], [5.27, 7.536, 16.698], [6.022, 1.169, 13.637], [0.337, 8.122, 14.667], [8.491, 9.657, 15.173], [3.899, 1.935, 17.904], [5.134, 2.844, 15.48], [9.44, 2.68, 13.615], [5.253, 7.068, 19.28], [9.083, 9.192, 10.883], [10.482, 9.069, 17.332], [3.595, 0.941, 12.382], [6.549, 9.778, 14.231], [7.57, 4.511, 17.524], [10.203, 9.44, 15.636], [6.885, 8.038, 17.452], [0.832, 9.782, 12.022], [1.824, 7.169, 19.247]]}, "run_times": ["melt and quench of 2 cells with the learned potential PET-MAD, 64 runs (170 atoms): 2,502 to 6,261 s each on 4 vCPUs (AMD EPYC, Intel Xeon).", "r²SCAN relaxation, 128 runs (170 atoms): 121 to 1,230 s each on 16 vCPUs (AMD EPYC, Intel Xeon).", "HSE06 single point, 4 runs (170 atoms): 420 to 879 s each on 16 vCPUs (AMD EPYC)."]}